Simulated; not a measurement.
{"formula": "CrAs2F", "space_group": "P-1", "property": "magnetic ground state among collinear orders", "method": {"name": "r²SCAN", "program": "dft", "known_error": "On metals of V to Ni other than oxides and halides in our tests, it told rightly whether a magnet has a net moment or is an antiferromagnet in 82 of 96, made strong magnets' net moments 14% too large on average, and gave moments to 13 of 22 that have no magnetic order. Its competing phases and elements may have used any of our builds. Put on one zero, their energies agreed within 0.13 meV per atom in nine of ten, but about one magnetic run in fifty ended in another state."}, "notes": ["The moments are spins alone, and a site's is that within a sphere whose radius is about 0.4 of its atom's shortest bond.", "A label such as As1 counts that element's sites, in the structure's order.", "The crystal's structure is within 0.1 Å of space group C2/m.", "Plain r²SCAN's moments in the antiferromagnetic metals that we tested were about right where the measured ones are large, but 1 to 2 μB too high where those are about 2 μB or less. Plain r²SCAN also gives moments, small or large, to many metals that have no magnetic order."], "caution": "Some of these results are doubtful; see the notes after them.", "values": {"magnetic_order": "antiferromagnetic", "kind_of_order_is_decided_in_this_method": true, "net_moment_μB_per_formula_unit": 0.0, "site_moments_μB": {"Cr": [2.59, -2.59], "As1": [0.07, -0.07], "As2": [0.09, -0.09]}, "list_of_orders": [{"order": "the ground state's order (spins opposed in all of the Cr–Cr pairs at 3.80 Å, none at 4.34 Å, none at 4.50 Å, none at 6.33 Å and all at 6.36 Å)", "energy_meV_per_magnetic_atom": -52}, {"order": "spins opposed in all of the Cr–Cr pairs at 3.80 Å, all at 4.34 Å, none at 4.50 Å, all at 6.33 Å and none at 6.36 Å", "energy_meV_per_magnetic_atom": -38}, {"order": "spins opposed in all of the Cr–Cr pairs at 3.80 Å, none at 4.34 Å, all at 4.50 Å, none at 6.33 Å and all at 6.36 Å", "energy_meV_per_magnetic_atom": -18.5}, {"order": "spins opposed in all of the Cr–Cr pairs at 3.80 Å, none at 4.34 Å, all at 4.50 Å, all at 6.33 Å and none at 6.36 Å", "energy_meV_per_magnetic_atom": -18.0}, {"order": "parallel spins", "energy_meV_per_magnetic_atom": 0}]}, "structure": {"cell": {"a": 3.802, "b": 4.34, "c": 9.171, "alpha": 88.56, "beta": 78.1, "gamma": 82.51}, "sites": [["Cr", "2i", 0.1264, 0.4984, 0.2493], ["As", "2i", 0.2037, 0.1872, 0.4998], ["As", "2i", 0.2068, 0.9979, 0.086], ["F", "2i", 0.3658, 0.5015, 0.7666]], "relaxed_in": "r²SCAN", "starting_structure": "a calculated one from the Alexandria database"}, "ground_state": {"method": "r²SCAN", "program": "dft", "energy_above_hull_meV_per_atom": 185}, "notes_on_the_results": {"notes": ["By their coarse meshes of k-points, the list's energies can be several meV off.", "The crystal's relaxation began in space group I-42d with 8 atoms in the primitive cell, and didn't keep that symmetry.", "Spins are opposed in all of the Cr–Cr pairs at 3.80 Å and in none at 4.34 Å. The spins form (101) layers 0.9 to 2.8 Å apart, two up and two down. The pairs that F bridges at over 140° are Cr–F–Cr at 3.80 Å (171°), all opposed.", "This is the lowest state found from 27 collinear starts. The list's distances and energies, per Cr, are from rougher runs with fewer k-points, on one structure close to the final one. With the two compared states relaxed and with the full k-points, this state lies 46 meV per Cr below parallel spins. The list leaves out further states."]}}